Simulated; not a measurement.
{"formula": "GdC2", "space_group": "I4/mmm", "property": "relaxed structure and ground state", "method": {"name": "PBE", "program": "VASP 6.6.1", "in_general": "The crystal is relaxed with density functional theory in VASP, a plane-wave PAW code, using PBE, a GGA functional, with spin. DFT starts from a learned potential's guess (PET-MAD or PET-OMat) where that lies near the starting structure, and from the starting structure too where the guess goes far. A few collinear magnetic orders are tried wherever a moment survives, and the relaxation keeps the starting symmetry unless such an order lowers it. All this is at 0 K, for perfectly ordered crystals, without zero-point energy, spin–orbit coupling, a Hubbard U or long-range dispersion forces. VASP gives the energies, forces and stresses, and our own optimiser moves the atoms and the cell, with the stress corrected for the finite cutoff."}, "values": {"volume_Å3_per_atom": 14.6, "density_g_per_cm3": 6.87, "formation_energy_eV_per_atom": -0.186, "band_gap_eV": 0.0, "magnetic_order": "antiferromagnetic", "net_spin_moment_μB_per_formula_unit": 0.0, "largest_atomic_spin_moment_μB": 6.81}, "structure": {"cell": {"a": 3.737, "c": 6.273}, "sites": [["Gd", "2a", 0, 0, 0], ["C", "4e", 0, 0, 0.3965]], "relaxed_in": "PBE", "starting_structure": "a calculated one from the Materials Project", "before_relaxation": {"space_group": "I4/mmm", "cell": {"a": 3.723, "c": 6.265}, "sites": [["Gd", "2a", 0, 0, 0], ["C", "4e", 0, 0, 0.3968]]}}, "notes_on_the_results": {"notes": ["Relaxed GdC₂: space group I4/mmm, 3 atoms in the primitive cell, 14.60 Å³ per atom, 6.87 g/cm³", "Neighbours: Gd has 10 C (2 at 2.49 and 8 at 2.72 Å) and 4 Gd at 3.74 Å. C has 1 C at 1.30 Å and 5 Gd (1 at 2.49 and 4 at 2.72 Å).", "Formation energy: −0.186 eV per atom, from hcp Gd (space group P6_3/mmc, antiferromagnetic in PBE, unlike the real metal) and graphite (space group P6_3/mmc).", "Magnetism: antiferromagnetic, with no net moment. Spins are parallel out to 3.74 Å, and opposed in all of the Gd–Gd pairs at 4.10 Å and in none at 5.28 Å. The spins form alternating (001) layers, 3.1 Å apart. The moments within atomic spheres, whose radii are about 0.4 of each atom's shortest bond and so grow with it, are Gd ±6.81 μB.", "This is the lowest state found from seven collinear starts. On the structure relaxed from parallel spins, rougher runs with fewer k-points give the states these energies in meV per Gd, by the share of Gd–Gd pairs that are opposed: this order (none at 3.74 Å, all at 4.10 Å and none at 6.27 Å), −16.9; half at 3.74 Å, half at 4.10 Å and all at 6.27 Å, −8.5; half at 3.74 Å, half at 4.10 Å and none at 6.27 Å, −5.8; none at 3.74 Å, half at 4.10 Å and all at 6.27 Å, −2.4; all at 3.74 Å, half at 4.10 Å and none at 6.27 Å, −1.2; parallel, 0. With each relaxed and with the full k-points, this state lies 15.3 meV per Gd below parallel spins. The list leaves out further states, from +2.0 up.", "Band gap (PBE): none, so it is a metal. The density of states at the Fermi level, averaged over about 0.1 eV, is 0.35 per eV per atom."]}, "run_times": {"this_calculation": ["VASP, PBE single point, 9 runs (spin-polarised): from 11 s (3 atoms, 5×5×5 k-mesh, light settings) to 1.7 min (12 atoms, 144 k-points, light settings) on 16 vCPUs, summing to 7.6 min.", "The learned potential PET-OMat, finite-difference Hessian to precondition DFT's relaxation, 4 runs: from 8 s to 11 s (both of those: 3 atoms) on 4 vCPUs (Intel Xeon), summing to 38 s.", "VASP, PBE relaxation, 4 runs (spin-polarised, 2 steps): from 69 s (3 atoms, 432 k-points) to 2.8 min (6 atoms, 1,176 k-points) on 16 vCPUs (AMD EPYC), summing to 6.7 min.", "VASP, PBE single point with band energies (6 atoms, 1,176 k-points, bands at 144 k-points, spin-polarised): 3.0 min on 16 vCPUs (AMD EPYC).", "Together these used 4.7 vCPU-hours."]}}